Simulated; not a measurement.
{"formula": "MgPt3O8", "space_group": "R-3m", "property": "Bader charges", "method": {"name": "r²SCAN+rVV10, with Bader's analysis of the density", "program": "our DFT code", "known_error": "In our tests on over 100 crystals, our DFT code's and VASP's mean charges of an element differed by 0.01 e in the median, and by about 0.3 e at most, in perchlorates, where our DFT code's match a calculation with all the electrons."}, "notes": ["Sites are numbered by element in the order of the structure's list, and are given only where an element's atoms differ by 0.05 e or more.", "A Bader charge is not an oxidation state: in a salt it's usually smaller, and in an alloy it also counts how the atoms share the space.", "Our own script averages the atoms' charges, and gives any maximum of the density on a bond between two like atoms of a non-metal or metalloid to those atoms.", "Electrons between the atoms, as in an electride, count as an atom's unless the density has a maximum there.", "The values leave out spin–orbit coupling."], "caution": "The crystal's structure or ground state is in some doubt; see the notes after the results.", "structure": {"cell": {"a": 6.172, "c": 12.656}, "sites": [["Mg", "3a", 0, 0, 0], ["Pt", "9e", 0.5, 0, 0], ["O", "6c", 0, 0, 0.2558], ["O", "18h", 0.1576, 0.8424, 0.5924]], "relaxed_in": "r²SCAN+rVV10", "starting_structure": "a calculated one from the Alexandria database"}, "values": {"mean_charges_e": {"Mg": 1.77, "Pt": 1.75, "O": -0.88}, "charges_of_unlike_sites_e": {"O1": -0.78, "O2": -0.91}, "mean_basin_volumes_Å3": {"Mg": 4.8, "Pt": 12.3, "O": 12.2}}, "ground_state": {"method": "r²SCAN+rVV10", "program": "our DFT code", "energy_above_hull_meV_per_atom": 155, "magnetic_order": "none"}, "notes_on_the_results": {"notes": ["The remaining notes are on the crystal's structure and ground state.", "The ground state's bands, in r²SCAN+rVV10, touch or overlap only slightly, and that functional can close a real gap."]}, "run_times": {"this_property": ["Our DFT code, r²SCAN+rVV10 single point with Bader charges (12 atoms, 7×7×7 k-mesh): 18 s on 4 vCPUs (AMD EPYC)."]}}